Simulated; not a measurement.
{"formula": "MgPd3Al2", "space_group": "P4/mmm", "property": "plasma frequency and Fermi velocity", "method": {"name": "r²SCAN", "program": "The DFT code and BoltzTraP2 26.3.1", "known_error": "In our tests on 28 metals, its plasma frequencies missed the measured ones by 13% in the median and were mostly too high, most of all in the magnets Fe and FeSn, at 1.7 and 2.6 times the measured."}, "notes": ["BoltzTraP2 interpolated the bands from 528 irreducible k-points. The sums over the Fermi surface are at 300 K, without spin–orbit coupling. The plasma frequency is Drude's, unscreened. All electrons are taken to have one mean free path λ, which isn't calculated. Correlations that make electrons heavier are left out."], "structure": {"cell": {"a": 3.039, "c": 9.612}, "sites": [["Mg", "1a", 0, 0, 0], ["Pd", "1d", 0.5, 0.5, 0.5], ["Pd", "2h", 0.5, 0.5, 0.189], ["Al", "2g", 0, 0, 0.3375]], "relaxed_in": "r²SCAN", "starting_structure": "a calculated one from the Alexandria database"}, "values": {"plasma_frequency_eV": 6.94, "rms_fermi_velocity_1e5_m_per_s": 9.18, "resistivity_times_mean_free_path_1e-16_ohm_m2": 9.73, "lowest_plasma_frequency_eV": 6.16, "highest_plasma_frequency_eV": 7.29, "resistivity_times_mean_free_path_along_best_axis_1e-16_ohm_m2": 8.52, "resistivity_times_mean_free_path_along_worst_axis_1e-16_ohm_m2": 13.6}, "ground_state": {"method": "r²SCAN", "program": "dft", "energy_above_hull_meV_per_atom": 3, "magnetic_order": "none"}, "notes_on_the_results": {"notes": ["The plasma frequency is 7.29 eV in the ab plane and 6.16 along c, with a root mean square of 6.94. On their own k-mesh, these sums have 0.32 states per eV and atom at the Fermi level.", "The resistivity times λ is 8.52 × 10⁻¹⁶ Ω m² in the ab plane and 13.6 along c, with a harmonic mean of 9.73."]}, "run_times": {"this_property": ["r²SCAN single point with band energies, 4 runs (6 atoms, 486 k-points): from 9 s (bands at 98 k-points) to 22 s (bands at 320 k-points) on 4 vCPUs (AMD EPYC), summing to 61 s.", "r²SCAN single point with band energies (6 atoms, 486 k-points, bands at 528 k-points): 9 s on 16 vCPUs (AMD EPYC).", "BoltzTraP2, band interpolation and Boltzmann transport, 3 runs (6 atoms, 4 bands): from 11 s (98 irreducible k-points) to 14 s (528 irreducible k-points) on 4 vCPUs (AMD EPYC), summing to 36 s.", "Together these used 8.9 vCPU-minutes."]}}